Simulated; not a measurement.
{"material": "Si₀.₈₁₂₅Ge₀.₁₈₇₅/Si₀.₉₃₇₅Sn₀.₀₆₂₅ on Si₀.₉₃₇₅Sn₀.₀₆₂₅(001)", "family": "junctions of silicon, germanium and tin", "design": {"substrate": "Si0.9375Sn0.0625", "face": "001", "first": "Si0.8125Ge0.1875", "second": "Si0.9375Sn0.0625"}, "junction": "Si₀.₈₁₂₅Ge₀.₁₈₇₅/Si₀.₉₃₇₅Sn₀.₀₆₂₅ on Si₀.₉₃₇₅Sn₀.₀₆₂₅(001)", "substrate": "Si0.9375Sn0.0625", "face": "001", "method": "VASP. Each layer is strained to the substrate's lattice and relaxed in r²SCAN+rVV10. Its band edges are HSE06's, plus the shift that spin–orbit coupling gives the valence edge in r²SCAN. A superlattice of the two, relaxed in r²SCAN, lines them up. An alloy's conduction edge is the centre of its lowest unfolded valley. Its valence edge comes from the centre of its cell's three top levels, split again by the standard three-band formula, with its parents' calculated splitting under this strain and the cell's own strength of spin–orbit coupling.", "check_against_measurements": {"summary": "Against 19 measured junctions on (001), the barrier for holes missed by 0.10 eV on average, which passed narrowly. Most were measured by only one laboratory each, 17 have pure silicon as one side, and only three differ in tin, by up to 10%. The four barriers for electrons all join silicon to alloys with at most 35% germanium, so those in germanium-rich or tin alloys are unchecked, as are junctions of germanium with its tin alloys, the (110) face and the gaps.", "properties": {"barrier for holes": {"bar": "met", "least_change_taken_as_resolved": "0.2 eV"}, "barrier for electrons": {"bar": "missed, with only four measured junctions against the six needed, though those were 0.05 eV off on average", "least_change_taken_as_resolved": "0.2 eV"}}}, "limits": "The atoms are at rest and the interfaces abrupt. Each layer is taken as coherent and uniform, whether or not it could be grown so. This method's gaps are mostly too small, by up to about 0.3 eV in cubic III–V compounds, 0.5 in cubic II–VI ones and 0.9 in ZnO, so it can close a narrow gap that is really open. Against the centre of the top levels in cells of 256 atoms, in r²SCAN without spin–orbit coupling, an alloy's valence edge was mostly within 0.04 eV, but up to 0.12 too low in alloys of very unlike anions, whose highest, partly localised level lay up to 0.18 above it. The small cell also mixes the valleys, so the conduction edge can lie 0.3 eV above the cell's lowest level, and is then uncertain by about 0.1.", "definition": "A barrier is the step in energy that a carrier meets in passing from the first layer into the second, as the mean of the superlattice's two interfaces. For electrons it is the second layer's conduction edge less the first's, and for holes the first layer's valence edge less the second's.", "barriers_eV": {"HSE06": {"electrons": -0.007, "holes": 0.02}, "HSE06 with spin–orbit coupling": {"electrons": -0.007, "holes": -0.004}}, "alignment_as_calculated": "of type I, with both carriers in the second layer, though its smaller barrier is near enough to zero for the method's error to change the type", "first_layer": {"material": "Si0.8125Ge0.1875", "cell": "one special quasirandom structure of 32 atoms", "unstrained_a_by_Vegards_law_A": 5.473, "mean_strain_in_plane_percent": 0.49, "strain_along_growth_axis_percent": -0.54, "mean_tensile_stress_in_plane_GPa": 1.1, "mean_bond_lengths_A": {"Ge–Ge": 2.438, "Si–Ge": 2.394, "Si–Si": 2.361}, "band_gap_eV": {"HSE06": 0.988, "HSE06 with spin–orbit coupling": 0.969}, "HSE06_valleys_above_conduction_edge_eV": {"Δ": [0.11, 0.11, 0.0], "X": [0.2, 0.2, 0.12], "L": [0.89, 0.88, 0.88, 0.89], "Γ": [2.16]}, "splitting_of_top_two_valence_bands_from_its_parents_under_this_strain_eV": 0.049, "small_cells_own_highest_level_above_the_valence_edge_eV": 0.002, "structure_before_relaxing": {"cell_A": [[7.778, 0.0, 0.0], [0.0, 7.778, 0.0], [0.0, 0.0, 10.895]], "symbols": ["Si", "Si", "Si", "Si", "Si", "Si", "Ge", "Si", "Si", "Ge", "Si", "Si", "Si", "Si", "Si", "Si", "Si", "Ge", "Ge", "Si", "Si", "Si", "Si", "Ge", "Si", "Si", "Si", "Si", "Si", "Si", "Si", "Ge"], "positions_A": [[0.0, 0.0, 0.681], [1.945, 0.0, 2.043], [1.945, 1.945, 3.405], [0.0, 1.945, 4.767], [0.0, 0.0, 6.129], [1.945, 0.0, 7.491], [1.945, 1.945, 8.853], [0.0, 1.945, 10.215], [0.0, 3.889, 0.681], [1.945, 3.889, 2.043], [1.945, 5.834, 3.405], [0.0, 5.834, 4.767], [0.0, 3.889, 6.129], [1.945, 3.889, 7.491], [1.945, 5.834, 8.853], [0.0, 5.834, 10.215], [3.889, 0.0, 0.681], [5.834, 0.0, 2.043], [5.834, 1.945, 3.405], [3.889, 1.945, 4.767], [3.889, 0.0, 6.129], [5.834, 0.0, 7.491], [5.834, 1.945, 8.853], [3.889, 1.945, 10.215], [3.889, 3.889, 0.681], [5.834, 3.889, 2.043], [5.834, 5.834, 3.405], [3.889, 5.834, 4.767], [3.889, 3.889, 6.129], [5.834, 3.889, 7.491], [5.834, 5.834, 8.853], [3.889, 5.834, 10.215]]}, "structure_after_relaxing": {"cell_A": [[7.778, 0.0, 0.0], [0.0, 7.778, 0.0], [0.0, 0.0, 10.887]], "symbols": ["Si", "Si", "Si", "Si", "Si", "Si", "Ge", "Si", "Si", "Ge", "Si", "Si", "Si", "Si", "Si", "Si", "Si", "Ge", "Ge", "Si", "Si", "Si", "Si", "Ge", "Si", "Si", "Si", "Si", "Si", "Si", "Si", "Ge"], "positions_A": [[0.023, -0.006, 0.66], [1.937, -0.001, 2.052], [1.941, 1.921, 3.427], [0.025, 1.944, 4.793], [-0.003, -0.008, 6.118], [1.937, -0.028, 7.461], [1.918, 1.948, 8.821], [-0.025, 1.945, 10.217], [-0.024, 3.897, 0.66], [1.937, 3.889, 2.052], [1.941, 5.857, 3.426], [-0.003, 5.833, 4.766], [0.005, 3.896, 6.118], [1.937, 3.917, 7.461], [1.92, 5.83, 8.821], [0.003, 5.834, 10.19], [3.865, -0.008, 0.701], [5.84, -0.029, 2.035], [5.836, 1.97, 3.428], [3.864, 1.944, 4.794], [3.893, -0.008, 6.13], [5.842, -0.0, 7.476], [5.859, 1.941, 8.823], [3.916, 1.945, 10.22], [3.912, 3.898, 0.701], [5.84, 3.918, 2.036], [5.837, 5.81, 3.426], [3.892, 5.833, 4.768], [3.885, 3.896, 6.13], [5.842, 3.889, 7.476], [5.858, 5.837, 8.821], [3.886, 5.834, 10.191]]}}, "second_layer": {"material": "Si0.9375Sn0.0625", "cell": "one special quasirandom structure of 32 atoms", "unstrained_a_by_Vegards_law_A": 5.5, "mean_strain_in_plane_percent": 0.0, "strain_along_growth_axis_percent": -0.05, "mean_tensile_stress_in_plane_GPa": 0.0, "mean_bond_lengths_A": {"Si–Si": 2.362, "Si–Sn": 2.525}, "band_gap_eV": {"HSE06": 1.002, "HSE06 with spin–orbit coupling": 0.959}, "HSE06_valleys_above_conduction_edge_eV": {"Δ": [0.04, 0.04, 0.0], "X": [0.18, 0.14, 0.1], "L": [0.95, 0.96, 0.96, 0.95], "Γ": [2.01]}, "splitting_of_top_two_valence_bands_from_its_parents_under_this_strain_eV": 0.0, "small_cells_own_highest_level_above_the_valence_edge_eV": 0.037, "structure_before_relaxing": {"cell_A": [[7.778, 0.0, 0.0], [0.0, 7.778, 0.0], [0.0, 0.0, 11.0]], "symbols": ["Si", "Si", "Si", "Si", "Si", "Si", "Si", "Si", "Si", "Si", "Si", "Si", "Si", "Si", "Si", "Si", "Si", "Si", "Si", "Si", "Si", "Sn", "Si", "Si", "Si", "Si", "Si", "Si", "Si", "Si", "Si", "Sn"], "positions_A": [[0.0, 0.0, 0.688], [1.945, 0.0, 2.062], [1.945, 1.945, 3.438], [0.0, 1.945, 4.812], [0.0, 0.0, 6.188], [1.945, 0.0, 7.562], [1.945, 1.945, 8.938], [0.0, 1.945, 10.312], [0.0, 3.889, 0.688], [1.945, 3.889, 2.062], [1.945, 5.834, 3.438], [0.0, 5.834, 4.812], [0.0, 3.889, 6.188], [1.945, 3.889, 7.562], [1.945, 5.834, 8.938], [0.0, 5.834, 10.312], [3.889, 0.0, 0.688], [5.834, 0.0, 2.062], [5.834, 1.945, 3.438], [3.889, 1.945, 4.812], [3.889, 0.0, 6.188], [5.834, 0.0, 7.562], [5.834, 1.945, 8.938], [3.889, 1.945, 10.312], [3.889, 3.889, 0.688], [5.834, 3.889, 2.062], [5.834, 5.834, 3.438], [3.889, 5.834, 4.812], [3.889, 3.889, 6.188], [5.834, 3.889, 7.562], [5.834, 5.834, 8.938], [3.889, 5.834, 10.312]]}, "structure_after_relaxing": {"cell_A": [[7.778, 0.0, 0.0], [0.0, 7.778, 0.0], [0.0, 0.0, 10.994]], "symbols": ["Si", "Si", "Si", "Si", "Si", "Si", "Si", "Si", "Si", "Si", "Si", "Si", "Si", "Si", "Si", "Si", "Si", "Si", "Si", "Si", "Si", "Sn", "Si", "Si", "Si", "Si", "Si", "Si", "Si", "Si", "Si", "Sn"], "positions_A": [[0.001, 0.003, 0.686], [1.928, 0.02, 2.087], [1.925, 1.964, 3.436], [0.017, 1.961, 4.781], [0.11, 0.015, 6.057], [1.921, 0.022, 7.522], [1.939, 1.95, 8.933], [0.017, 1.964, 10.336], [0.024, 3.887, 0.713], [1.928, 3.872, 2.091], [1.945, 5.816, 3.41], [0.018, 5.813, 4.779], [0.002, 3.865, 6.158], [1.925, 3.872, 7.529], [1.831, 5.836, 8.826], [0.028, 5.813, 10.33], [3.89, 0.116, 0.784], [5.852, 0.02, 2.088], [5.852, 1.945, 3.461], [3.869, 1.962, 4.785], [3.773, -0.001, 6.087], [5.848, 0.02, 7.536], [5.832, 2.058, 9.039], [3.867, 1.968, 10.343], [3.874, 3.779, 0.814], [5.854, 3.872, 2.092], [5.832, 5.835, 3.436], [3.869, 5.815, 4.783], [3.886, 3.888, 6.186], [5.854, 3.861, 7.535], [5.957, 5.71, 8.933], [3.869, 5.82, 10.33]]}}, "superlattice_before_relaxing": {"cell_A": [[7.778, 0.0, 0.0], [0.0, 7.778, 0.0], [0.0, 0.0, 32.822]], "symbols": ["Si", "Si", "Si", "Si", "Si", "Si", "Ge", "Si", "Si", "Ge", "Si", "Si", "Si", "Si", "Si", "Si", "Si", "Ge", "Ge", "Si", "Si", "Si", "Si", "Ge", "Si", "Si", "Si", "Si", "Si", "Si", "Si", "Ge", "Si", "Si", "Si", "Si", "Si", "Ge", "Si", "Si", "Si", "Ge", "Ge", "Si", "Si", "Si", "Si", "Si", "Si", "Si", "Si", "Si", "Si", "Si", "Si", "Si", "Si", "Si", "Si", "Si", "Si", "Si", "Si", "Si", "Si", "Si", "Si", "Si", "Si", "Sn", "Si", "Si", "Si", "Si", "Si", "Si", "Si", "Si", "Si", "Sn", "Si", "Si", "Si", "Si", "Si", "Si", "Si", "Si", "Si", "Si", "Si", "Si", "Si", "Si", "Si", "Si"], "positions_A": [[0.023, 7.772, 0.66], [1.937, 7.778, 2.052], [1.941, 1.921, 3.427], [0.025, 1.944, 4.793], [7.775, 7.77, 6.118], [1.937, 7.75, 7.461], [1.918, 1.948, 8.821], [7.754, 1.945, 10.217], [7.754, 3.897, 0.66], [1.937, 3.889, 2.052], [1.941, 5.857, 3.426], [7.775, 5.833, 4.766], [0.005, 3.896, 6.118], [1.937, 3.917, 7.461], [1.92, 5.83, 8.821], [0.003, 5.834, 10.19], [3.865, 7.771, 0.701], [5.84, 7.749, 2.035], [5.836, 1.97, 3.428], [3.864, 1.944, 4.794], [3.893, 7.77, 6.13], [5.842, 7.778, 7.476], [5.859, 1.941, 8.823], [3.916, 1.945, 10.22], [3.912, 3.898, 0.701], [5.84, 3.918, 2.036], [5.837, 5.81, 3.426], [3.892, 5.833, 4.768], [3.885, 3.896, 6.13], [5.842, 3.889, 7.476], [5.858, 5.837, 8.821], [3.886, 5.834, 10.191], [0.023, 7.772, 11.547], [1.937, 7.778, 12.939], [1.941, 1.921, 14.314], [0.025, 1.944, 15.68], [7.754, 3.897, 11.547], [1.937, 3.889, 12.939], [1.941, 5.857, 14.313], [7.775, 5.833, 15.654], [3.865, 7.771, 11.588], [5.84, 7.749, 12.923], [5.836, 1.97, 14.315], [3.864, 1.944, 15.682], [3.912, 3.898, 11.588], [5.84, 3.918, 12.924], [5.837, 5.81, 14.313], [3.892, 5.833, 15.655], [0.001, 0.003, 17.017], [1.928, 0.02, 18.418], [1.925, 1.964, 19.767], [0.017, 1.961, 21.112], [0.11, 0.015, 22.388], [1.921, 0.022, 23.853], [1.939, 1.95, 25.264], [0.017, 1.964, 26.667], [0.024, 3.887, 17.044], [1.928, 3.872, 18.422], [1.945, 5.816, 19.741], [0.018, 5.813, 21.11], [0.002, 3.865, 22.489], [1.925, 3.872, 23.86], [1.831, 5.836, 25.157], [0.028, 5.813, 26.661], [3.89, 0.116, 17.115], [5.852, 0.02, 18.419], [5.852, 1.945, 19.792], [3.869, 1.962, 21.115], [3.773, 7.777, 22.418], [5.848, 0.02, 23.866], [5.832, 2.058, 25.37], [3.867, 1.968, 26.674], [3.874, 3.779, 17.145], [5.854, 3.872, 18.423], [5.832, 5.835, 19.767], [3.869, 5.815, 21.114], [3.886, 3.888, 22.517], [5.854, 3.861, 23.866], [5.957, 5.71, 25.264], [3.869, 5.82, 26.661], [0.001, 0.003, 28.011], [1.928, 0.02, 29.412], [1.925, 1.964, 30.761], [0.017, 1.961, 32.106], [0.024, 3.887, 28.038], [1.928, 3.872, 29.416], [1.945, 5.816, 30.735], [0.018, 5.813, 32.104], [3.89, 0.116, 28.109], [5.852, 0.02, 29.413], [5.852, 1.945, 30.787], [3.869, 1.962, 32.11], [3.874, 3.779, 28.139], [5.854, 3.872, 29.417], [5.832, 5.835, 30.761], [3.869, 5.815, 32.108]]}, "superlattice_after_relaxing": {"cell_A": [[7.778, 0.0, 0.0], [0.0, 7.778, 0.0], [0.0, 0.0, 32.822]], "symbols": ["Si", "Si", "Si", "Si", "Si", "Si", "Ge", "Si", "Si", "Ge", "Si", "Si", "Si", "Si", "Si", "Si", "Si", "Ge", "Ge", "Si", "Si", "Si", "Si", "Ge", "Si", "Si", "Si", "Si", "Si", "Si", "Si", "Ge", "Si", "Si", "Si", "Si", "Si", "Ge", "Si", "Si", "Si", "Ge", "Ge", "Si", "Si", "Si", "Si", "Si", "Si", "Si", "Si", "Si", "Si", "Si", "Si", "Si", "Si", "Si", "Si", "Si", "Si", "Si", "Si", "Si", "Si", "Si", "Si", "Si", "Si", "Sn", "Si", "Si", "Si", "Si", "Si", "Si", "Si", "Si", "Si", "Sn", "Si", "Si", "Si", "Si", "Si", "Si", "Si", "Si", "Si", "Si", "Si", "Si", "Si", "Si", "Si", "Si"], "positions_A": [[0.026, 7.764, 0.67], [1.953, 7.773, 2.038], [1.95, 1.923, 3.41], [0.026, 1.945, 4.773], [7.775, 7.771, 6.107], [1.936, 7.751, 7.459], [1.917, 1.949, 8.826], [7.754, 1.945, 10.227], [7.759, 3.907, 0.658], [1.953, 3.896, 2.032], [1.954, 5.856, 3.418], [7.775, 5.832, 4.748], [0.004, 3.896, 6.108], [1.936, 3.917, 7.459], [1.918, 5.83, 8.823], [0.003, 5.833, 10.199], [3.866, 7.774, 0.644], [5.827, 7.749, 2.018], [5.83, 1.973, 3.41], [3.865, 1.945, 4.79], [3.894, 7.772, 6.13], [5.844, 7.779, 7.476], [5.861, 1.941, 8.829], [3.916, 1.945, 10.231], [3.911, 3.896, 0.633], [5.827, 3.919, 2.009], [5.826, 5.808, 3.41], [3.895, 5.832, 4.771], [3.887, 3.895, 6.131], [5.845, 3.889, 7.476], [5.859, 5.837, 8.826], [3.884, 5.833, 10.2], [0.024, 7.771, 11.56], [1.933, 7.778, 12.961], [1.937, 1.917, 14.347], [0.019, 1.938, 15.722], [7.754, 3.897, 11.564], [1.934, 3.888, 12.966], [1.935, 5.859, 14.341], [7.776, 5.837, 15.7], [3.863, 7.77, 11.605], [5.843, 7.746, 12.94], [5.84, 1.964, 14.339], [3.868, 1.938, 15.706], [3.912, 3.898, 11.609], [5.843, 3.919, 12.949], [5.842, 5.814, 14.343], [3.89, 5.837, 15.678], [-0.003, -0.007, 17.07], [1.951, -0.012, 18.412], [1.958, 1.972, 19.713], [0.021, 1.966, 21.05], [0.11, 0.029, 22.363], [1.914, 0.027, 23.845], [1.938, 1.951, 25.263], [0.022, 1.969, 26.67], [-0.002, 3.893, 17.048], [1.951, 3.898, 18.366], [1.946, 5.802, 19.746], [0.017, 5.808, 21.111], [0.002, 3.852, 22.472], [1.92, 3.867, 23.855], [1.827, 5.835, 25.149], [0.033, 5.81, 26.663], [3.89, -0.011, 17.051], [5.825, -0.006, 18.418], [5.818, 1.947, 19.757], [3.865, 1.965, 21.113], [3.77, 7.779, 22.416], [5.852, 0.025, 23.862], [5.832, 2.061, 25.377], [3.863, 1.975, 26.68], [3.889, 3.897, 17.029], [5.825, 3.893, 18.402], [5.828, 5.829, 19.779], [3.867, 5.809, 21.122], [3.886, 3.885, 22.521], [5.858, 3.855, 23.864], [5.96, 5.708, 25.263], [3.865, 5.816, 26.666], [0.005, 0.005, 28.005], [1.923, 0.028, 29.416], [1.914, 1.939, 30.814], [-0.003, 1.94, 32.178], [0.034, 3.886, 28.053], [1.923, 3.866, 29.466], [1.944, 5.843, 30.756], [0.003, 5.842, 32.111], [3.888, 0.122, 28.111], [5.859, 0.025, 29.404], [5.868, 1.938, 30.793], [3.895, 1.941, 32.118], [3.864, 3.777, 28.163], [5.86, 3.869, 29.423], [5.837, 5.844, 30.746], [3.889, 5.841, 32.103]]}, "run_times": ["r²SCAN+rVV10 relaxation of a strained layer in VASP, 2 runs (32 atoms): 907 to 1,031 s each on 16 vCPUs (AMD EPYC, Intel Xeon).", "r²SCAN and HSE06 levels of a strained layer in VASP, 2 runs (32 atoms): 355 to 757 s each on 16 vCPUs (Intel Xeon).", "r²SCAN levels of a strained layer, without and with spin–orbit coupling, in VASP, 2 runs (32 atoms): 332 to 450 s each on 16 vCPUs (AMD EPYC).", "r²SCAN relaxation of the superlattice in VASP (96 atoms): 918 s on 60 vCPUs (Intel Xeon)."]}